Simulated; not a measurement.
{"material": "amorphous SiO₂/largely crystalline HfO₂ with an oxide layer of 50% Ga and 50% Yb", "family": "dipole layers between amorphous silica and largely crystalline hafnia", "design": {"dopant": "Ga", "codopant": "Yb", "share": 50}, "added_cations_1e14_per_cm2": {"Ga": 3.63, "Yb": 3.63}, "method": "Learned potentials made this structure. NEP89 quenched the two films, and PET-MAD relaxed them, and then, with every mass set to 25 u, melted the middle of the stack at 5000 K, held it at 3200 K for 4.5 ps, cooled it to 1400 K in 9 ps and then to 100 K, and relaxed it. r²SCAN in VASP at 420 eV (PAW, Γ point, dipole correction) then relaxed it for up to 12 steps, towards 0.12 eV/Å. Atoms tagged 0 stayed where the potentials put them, and those tagged 2 moved as one body. A threshold shift is the vacuum step of a blank, which is the same stack with a layer of HfO₂, less this stack's. The learned potential is poor for open 4f shells, so it melted Lu in place of Yb, and only the DFT relaxation tells the two apart. There Yb is trivalent, with its 4f electrons held in the core, so their levels are left out of the gap. Our DFT code has no PAW file of Eu, Gd or Yb with 4f in the core, so VASP calculated these cells. The undoped ones are our DFT code's.", "check_against_measurements": "This method missed its check: for six elements, differences between mean shifts were 0.32 V off, where 0.25 was allowed and predicting no change gives 0.44. That supports a large change's direction, and not its size. The other quantities are unchecked. No measured shift was compared for Ga. No measured shift was compared for Yb.", "limits": "There is no silicon channel, gate metal or fixed charge, and the layer was put at the interface by hand. The potentials have no explicit long-range electrostatics. PET-MAD's energies favour large dipoles more than r²SCAN's do, so it probably exaggerates differences between layers. The slab's free faces can set its gap. The melt's height is fixed by an assumed volume for each oxide, which the added thickness mostly repeats.", "note": "This is one small glass. Its step scatters from glass to glass by 0.6 to 1.2 V, depending on the layer, so only the mean of many is a prediction. A state's shares are of its weight inside VASP's PAW spheres, and another division would give other shares.", "zero_of_the_shifts": "The blank only adds HfO₂ to HfO₂, which should shift nothing, yet its vacuum step lies 0.26 ± 0.05 V from that of the stack with no layer, for an unknown cause. So the zero of these shifts is unsure by about that much, and those from the blank were mostly more negative than the measured ones.", "threshold_shift_of_all_cells_V": {"mean": 0.029, "standard_error": 0.077, "cells": 128, "mean_from_the_stack_with_no_layer": 0.294}, "r2SCAN": {"vacuum_step_hafnia_less_silica_eV": -2.236, "slab_gap_eV": 3.59, "highest_filled_state_shares": {"Si": 0.0, "O": 0.97, "Hf": 0.0, "Ga": 0.0, "Yb": 0.02}, "lowest_empty_state_shares": {"Si": 0.0, "O": 0.15, "Hf": 0.85, "Ga": 0.0, "Yb": 0.0}, "threshold_shift_V": 0.756, "largest_force_left_eV_per_angstrom": 0.095, "dopants": {"Ga": {"effective_coordination_number": 4.32, "oxygen_bond_angstrom": 1.888, "share_of_its_oxygens_on_Si": 0.41, "share_of_its_oxygens_on_Hf": 0.71}, "Yb": {"effective_coordination_number": 4.96, "oxygen_bond_angstrom": 2.178, "share_of_its_oxygens_on_Si": 0.55, "share_of_its_oxygens_on_Hf": 0.55}}, "Si_O_Si_bridges": 40, "oxygens_on_one_Si": 16, "O_O_bonds": 0}, "structure_from_the_learned_potentials": {"cell_angstrom": [10.5, 10.5, 29.0], "elements": "Si O Si O O O O O O Si O O Si O O O Si O O O Si O O O Si O O O O O Si O Si Si Si Si Si Si O O O O O Si Si O O O Si O O Si O Si Si O O Si O Si O O O O Si O O O O O Si O O Hf O O O O O O O O Hf Hf O Hf O O Hf O O O O O O O O O Hf Hf Hf Hf Hf Hf Hf O Hf O O O O O Hf Hf Hf Hf O O O Hf O O O Hf O O O Hf O O O O O Hf Hf O O O O Hf O Hf O O O Ga Yb Yb O O Ga O O O O O O Ga O O O Ga Yb Yb", "tags": "00101001100001000111111100000101000011100011011011010110011001000110111021122122111211212121211222121211122111121121221122221122221212211212122111111111111111111111", "positions_angstrom": [[4.132, 8.754, 6.075], [2.688, 8.373, 5.373], [9.602, 3.383, 16.471], [7.721, 10.191, 6.436], [2.987, 3.212, 17.987], [3.812, 10.216, 6.683], [1.936, 1.716, 6.193], [2.096, 2.988, 10.545], [2.831, 9.254, 12.377], [5.612, 3.394, 6.787], [0.353, 2.418, 8.283], [10.269, 0.332, 6.789], [8.254, 7.881, 8.61], [9.18, 2.995, 10.437], [8.756, 3.938, 8.045], [3.432, 5.638, 8.493], [9.342, 2.672, 8.876], [1.794, 0.27, 10.461], [8.053, 7.42, 10.12], [6.373, 5.49, 9.655], [1.794, 9.283, 11.132], [6.549, 3.167, 10.939], [9.233, 2.119, 15.542], [0.307, 8.994, 11.761], [0.407, 1.832, 6.745], [3.043, 1.366, 8.463], [9.001, 9.326, 8.593], [4.945, 4.82, 6.363], [0.233, 7.231, 5.694], [6.016, 6.989, 11.758], [9.237, 6.753, 6.133], [2.503, 8.175, 10.121], [8.638, 3.799, 6.418], [2.546, 6.866, 9.118], [3.883, 5.871, 6.938], [1.753, 7.31, 6.22], [1.348, 8.067, 15.186], [2.655, 4.468, 10.977], [4.182, 1.428, 10.889], [9.83, 2.774, 5.918], [2.514, 5.866, 6.043], [5.71, 3.415, 8.391], [9.011, 0.085, 14.07], [3.235, 9.955, 13.75], [7.04, 8.724, 6.217], [1.932, 5.743, 10.253], [3.357, 1.04, 13.778], [8.46, 1.379, 8.399], [5.65, 4.062, 9.869], [8.31, 2.897, 12.904], [4.424, 7.41, 6.963], [7.123, 6.305, 10.85], [5.634, 8.903, 5.413], [2.67, 5.574, 14.051], [8.068, 3.568, 11.494], [9.16, 6.843, 7.756], [8.917, 5.226, 5.705], [2.807, 1.518, 10.09], [4.262, 6.202, 14.276], [3.354, 1.25, 6.894], [6.888, 8.104, 7.738], [8.229, 7.933, 13.455], [7.098, 3.296, 6.121], [4.581, 2.198, 6.383], [8.854, 0.055, 7.549], [5.763, 10.266, 17.983], [4.269, 4.3, 10.692], [1.863, 7.658, 7.84], [8.091, 5.196, 11.585], [2.355, 4.76, 15.381], [5.49, 5.105, 14.774], [8.114, 7.74, 5.47], [9.319, 1.436, 23.573], [6.95, 1.44, 18.406], [8.26, 4.892, 19.944], [6.51, 1.434, 23.623], [9.32, 4.939, 23.57], [5.458, 8.491, 19.72], [1.58, 3.185, 21.811], [4.076, 8.435, 23.574], [5.935, 6.7, 18.161], [7.193, 0.877, 16.324], [5.297, 0.126, 15.787], [0.114, 10.183, 23.199], [8.523, 3.32, 17.817], [4.313, 3.198, 19.504], [4.07, 1.441, 23.569], [8.351, 10.271, 18.237], [7.948, 1.436, 22.1], [5.494, 1.399, 19.83], [4.112, 6.684, 21.614], [5.248, 5.096, 16.396], [9.326, 8.437, 23.573], [6.807, 6.08, 14.683], [5.567, 4.898, 19.812], [4.068, 4.939, 23.574], [6.509, 4.934, 23.624], [4.105, 3.192, 21.614], [6.922, 4.903, 18.334], [5.364, 6.685, 23.2], [9.116, 10.362, 16.157], [2.699, 4.937, 22.098], [9.808, 3.252, 19.506], [9.518, 6.689, 19.478], [6.965, 8.514, 18.176], [6.83, 3.186, 21.81], [0.117, 6.686, 23.195], [5.935, 3.143, 18.067], [0.248, 5.075, 19.112], [8.332, 1.62, 19.935], [0.402, 1.538, 19.532], [9.356, 3.184, 21.616], [4.387, 6.638, 19.639], [2.084, 1.352, 17.818], [7.947, 4.936, 22.099], [4.306, 10.162, 19.527], [9.359, 10.184, 21.616], [1.261, 4.936, 23.621], [2.73, 9.918, 18.19], [9.883, 10.303, 19.463], [1.26, 1.434, 23.627], [6.517, 8.437, 23.625], [6.834, 10.185, 21.808], [5.36, 3.186, 23.197], [2.93, 8.244, 20.004], [1.252, 7.497, 16.712], [6.835, 6.687, 21.813], [5.367, 10.184, 23.198], [1.584, 10.186, 21.811], [4.11, 10.182, 21.617], [8.187, 8.305, 19.901], [9.36, 6.687, 21.613], [5.469, 8.474, 16.312], [2.703, 8.437, 22.1], [2.696, 1.436, 22.1], [2.993, 1.421, 19.81], [3.287, 6.728, 17.859], [1.586, 6.687, 21.806], [3.765, 1.051, 16.6], [0.11, 3.184, 23.2], [8.386, 6.491, 17.833], [7.952, 8.436, 22.101], [1.267, 8.434, 23.623], [0.248, 0.139, 17.353], [2.576, 4.772, 12.621], [4.704, 6.876, 16.646], [1.86, 4.893, 17.424], [4.837, 2.136, 12.756], [3.055, 4.97, 19.978], [0.241, 8.383, 19.206], [1.934, 8.266, 18.329], [0.488, 3.046, 17.318], [4.738, 9.414, 14.116], [2.283, 9.369, 14.976], [8.11, 8.633, 16.377], [6.207, 1.08, 14.028], [5.386, 3.806, 13.924], [9.617, 9.063, 13.127], [10.31, 8.514, 14.88], [1.729, 6.92, 14.087], [9.589, 4.852, 15.858], [7.956, 1.65, 14.134], [8.747, 6.812, 15.383], [6.118, 7.832, 13.575]]}, "structure_after_r2SCAN": {"cell_angstrom": [10.5, 10.5, 29.0], "elements": "Si O Si O O O O O O Si O O Si O O O Si O O O Si O O O Si O O O O O Si O Si Si Si Si Si Si O O O O O Si Si O O O Si O O Si O Si Si O O Si O Si O O O O Si O O O O O Si O O Hf O O O O O O O O Hf Hf O Hf O O Hf O O O O O O O O O Hf Hf Hf Hf Hf Hf Hf O Hf O O O O O Hf Hf Hf Hf O O O Hf O O O Hf O O O Hf O O O O O Hf Hf O O O O Hf O Hf O O O Ga Yb Yb O O Ga O O O O O O Ga O O O Ga Yb Yb", "tags": "00101001100001000111111100000101000011100011011011010110011001000110111021122122111211212121211222121211122111121121221122221122221212211212122111111111111111111111", "positions_angstrom": [[4.132, 8.754, 6.075], [2.688, 8.373, 5.373], [10.289, 3.194, 16.118], [7.721, 10.191, 6.436], [3.69, 3.004, 17.681], [3.812, 10.216, 6.683], [1.936, 1.716, 6.193], [2.254, 3.016, 10.536], [2.954, 9.207, 12.337], [5.612, 3.394, 6.787], [0.353, 2.418, 8.283], [10.269, 0.332, 6.789], [8.254, 7.881, 8.61], [9.293, 2.94, 10.446], [8.756, 3.938, 8.045], [3.432, 5.638, 8.493], [9.342, 2.672, 8.876], [1.969, 0.298, 10.496], [8.126, 7.452, 10.14], [6.586, 5.448, 9.613], [2.033, 9.264, 11.012], [6.707, 3.16, 10.929], [10.0, 1.86, 15.26], [0.532, 8.807, 11.427], [0.407, 1.832, 6.745], [3.043, 1.366, 8.463], [9.001, 9.326, 8.593], [4.945, 4.82, 6.363], [0.233, 7.231, 5.694], [6.179, 6.83, 11.808], [9.237, 6.753, 6.133], [2.796, 8.203, 10.015], [8.638, 3.799, 6.418], [2.546, 6.866, 9.118], [3.883, 5.871, 6.938], [1.753, 7.31, 6.22], [1.842, 8.033, 15.031], [2.83, 4.49, 10.952], [4.383, 1.456, 10.738], [9.83, 2.774, 5.918], [2.514, 5.866, 6.043], [5.71, 3.415, 8.391], [9.4, -0.067, 13.761], [3.585, 9.941, 13.601], [7.04, 8.724, 6.217], [2.015, 5.779, 10.323], [3.676, 1.021, 13.582], [8.46, 1.379, 8.399], [5.798, 4.059, 9.848], [8.51, 2.919, 12.942], [4.424, 7.41, 6.963], [7.293, 6.251, 10.838], [5.634, 8.903, 5.413], [3.128, 5.51, 13.988], [8.233, 3.552, 11.517], [9.16, 6.843, 7.756], [8.917, 5.226, 5.705], [2.939, 1.552, 10.072], [4.753, 6.108, 14.278], [3.354, 1.25, 6.894], [6.888, 8.104, 7.738], [8.673, 7.72, 13.236], [7.098, 3.296, 6.121], [4.581, 2.198, 6.383], [8.854, 0.055, 7.549], [6.472, 10.101, 17.583], [4.427, 4.359, 10.624], [1.863, 7.658, 7.84], [8.304, 5.172, 11.548], [2.83, 4.689, 15.303], [6.015, 4.937, 14.59], [8.114, 7.74, 5.47], [10.076, 1.272, 23.163], [7.674, 1.282, 18.01], [8.948, 4.747, 19.547], [7.267, 1.27, 23.214], [10.077, 4.774, 23.161], [6.144, 8.349, 19.327], [2.337, 3.021, 21.402], [4.832, 8.271, 23.164], [6.629, 6.578, 17.748], [7.842, 0.79, 15.917], [5.88, -0.042, 15.483], [0.871, 10.019, 22.79], [9.189, 3.131, 17.455], [5.072, 3.015, 19.117], [4.827, 1.277, 23.159], [9.033, 10.114, 17.846], [8.704, 1.272, 21.691], [6.234, 1.222, 19.434], [4.868, 6.52, 21.205], [5.837, 4.866, 16.218], [10.083, 8.273, 23.164], [7.318, 5.924, 14.512], [6.262, 4.763, 19.392], [4.824, 4.774, 23.165], [7.266, 4.77, 23.215], [4.862, 3.028, 21.205], [7.592, 4.756, 17.917], [6.121, 6.521, 22.79], [9.793, 10.173, 15.797], [3.456, 4.772, 21.689], [10.502, 3.099, 19.103], [10.194, 6.544, 19.087], [7.663, 8.36, 17.815], [7.587, 3.022, 21.401], [0.874, 6.521, 22.786], [6.652, 2.97, 17.715], [0.934, 4.94, 18.843], [9.074, 1.438, 19.539], [1.14, 1.408, 19.188], [10.113, 3.02, 21.207], [5.116, 6.511, 19.234], [2.748, 1.203, 17.506], [8.704, 4.772, 21.69], [5.024, 10.029, 19.133], [10.116, 10.02, 21.206], [2.017, 4.772, 23.212], [3.376, 9.798, 17.9], [10.587, 10.201, 19.06], [2.017, 1.27, 23.218], [7.273, 8.273, 23.216], [7.59, 10.02, 21.398], [6.116, 3.022, 22.788], [3.653, 8.087, 19.644], [1.716, 7.421, 16.532], [7.592, 6.523, 21.404], [6.124, 10.02, 22.789], [2.34, 10.022, 21.402], [4.867, 10.018, 21.207], [8.852, 8.114, 19.512], [10.117, 6.523, 21.204], [6.057, 8.316, 15.858], [3.459, 8.272, 21.69], [3.453, 1.272, 21.691], [3.74, 1.262, 19.482], [3.93, 6.651, 17.515], [2.343, 6.523, 21.396], [4.427, 0.91, 16.326], [0.867, 3.02, 22.79], [9.082, 6.322, 17.434], [8.709, 8.272, 21.692], [2.024, 8.27, 23.213], [0.904, -0.007, 17.05], [2.908, 4.731, 12.594], [5.291, 6.718, 16.259], [2.607, 4.745, 17.37], [5.21, 2.033, 12.562], [3.763, 4.831, 19.544], [0.903, 8.265, 18.964], [2.575, 8.151, 18.049], [1.143, 2.956, 17.062], [5.102, 9.368, 13.815], [2.776, 9.341, 14.926], [8.673, 8.489, 16.026], [6.612, 0.915, 13.767], [5.771, 3.715, 13.679], [9.961, 8.92, 12.84], [10.819, 8.485, 14.633], [2.253, 6.885, 13.968], [10.108, 4.625, 15.448], [8.376, 1.496, 14.036], [9.307, 6.605, 15.076], [6.568, 7.785, 13.524]]}, "run_times": ["melt and quench of 2 cells with the learned potential PET-MAD, 64 runs (164 atoms): 2,583 to 5,877 s each on 4 vCPUs (AMD EPYC, Intel Xeon).", "r²SCAN relaxation in VASP, 128 runs (164 atoms): 961 to 6,635 s each on 16 vCPUs (AMD EPYC, Intel Xeon).", "HSE06 single point in VASP, 4 runs (164 atoms): 1,147 to 1,885 s each on 16 vCPUs (AMD EPYC, Intel Xeon)."]}